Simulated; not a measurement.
{"formula": "V2SiO4", "space_group": "Fd-3m", "property": "refractive index and optical absorption", "method": {"name": "r²SCAN+U by independent particles, moved to HSE06's gap, without excitons, local fields, phonons or spin–orbit coupling", "program": "dft", "known_error": "We have no test on magnets, and in our tests on 54 other crystals with direct gaps over 1.2 eV, it missed the refractive index measured below the gap by 3% on average."}, "notes": ["In a magnet one shift for all transitions is crude, and those within an ion's own shell, which colour many such crystals, are missing. Its magnetic order, with its orbitals, has less symmetry than the given structure, and so adds to any difference between polarisations. Domains, or warmth, would average that part out.", "The onsets share the error of HSE06's gap. In our tests on seven magnetic oxides of Ti or V, HSE06's gap was 0.9 to 2.2 eV wider than the measured one.", "The remaining notes are on the crystal's structure and ground state.", "In our tests on oxides, the gap in r²SCAN with a U missed measured ones by 0.5 eV on average, and was about as often too wide as too narrow.", "r²SCAN+U can choose the wrong magnetic order, or give one to a crystal that really has none."], "caution": "Some of these results are doubtful; see the notes after them.", "values": {"refractive_index_at_long_wavelengths": 2.05, "electronic_permittivity": 4.21, "refractive_index_at_589_nm": 2.13, "abbe_number": 17, "onset_of_direct_absorption_at_1_per_μm_eV": 3.11, "onset_above_band_gap_eV": 0.03, "onset_of_direct_absorption_at_10_per_μm_eV": 3.7, "direct_absorption_at_589_nm_per_μm": 0, "efficiency_of_an_ideal_solar_cell_0.5_μm_thick_by_direct_absorption_percent": 3.2}, "structure": {"origin_choice": 2, "cell": {"a": 8.24}, "sites": [["V", "16c", 0, 0, 0], ["Si", "8b", 0.375, 0.375, 0.375], ["O", "32e", 0.2596, 0.2596, 0.2596]], "relaxed_in": "r²SCAN+U (U = 1 eV on V)", "starting_structure": "a calculated one from the Materials Project"}, "ground_state": {"method": "r²SCAN+U", "program": "dft", "energy_above_hull_meV_per_atom": 0, "magnetic_order": "antiferromagnetic"}, "notes_on_the_results": {"notes": ["Every transition is moved up by 0.68 eV, which makes the least direct gap 3.08 eV, as in HSE06. That is also its band gap.", "The transition across r²SCAN+U's least direct gap is weak: its Kane energy 2|p|²/m is 0.39 eV, as a mean over polarisations. The first transition at that point whose mean Kane energy is 1 eV or more lies 2.23 eV higher.", "Some polarisation reaches 1 per μm at 3.08 eV, and at 3.44 eV all of them do, a spread of 0.35 eV.", "Up to 10 eV, the mean ε₂, smoothed, has peaks of 2.4 at 3.9 eV, 2.3 at 4.5 eV, 3.2 at 5.4 eV and 4.9 at 8.3 eV.", "Sunlight (AM1.5G) offers 1.4 mA/cm² above the band gap of 3.08 eV, of which a film 500 nm thick on a mirror, with no reflection at its front, absorbs 1.3. With only the radiative loss of a perfect absorber with that gap, a film's efficiency would be 3.2%.", "The order of its spins splits polarisations that the given structure makes alike, so the spread of the onsets is unsure, and the birefringence may owe something to that order.", "The remaining notes are on the crystal's structure and ground state.", "The crystal's relaxation began in space group Imma with 14 atoms in the primitive cell, and ended within 0.03 Å of the higher symmetry of space group Fd-3m.", "In its magnetic order, a distortion shifts atoms by up to 0.04 Å, which is averaged out in the structure that is given."]}, "run_times": {"this_property": ["HSE06 single point with band energies (28 atoms, 24 k-points, bands at 4 k-points, spin-polarised): 51 s on 16 vCPUs (AMD EPYC).", "r²SCAN+U single point with independent-particle optics, 2 runs (28 atoms, 150 k-points, spin-polarised): 72 s (1 k-point for the optics, 77 empty bands) and 18 min (109 empty bands) on 16 vCPUs (AMD EPYC).", "Together these used 5.2 vCPU-hours."]}}